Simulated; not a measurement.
{"formula": "AgPuSe2", "space_group": "P-42_1m", "property": "refractive index and optical absorption", "method": {"name": "r²SCAN+rVV10 by independent particles, moved to HSE06's gap, without excitons, local fields, phonons or spin–orbit coupling", "program": "dft", "known_error": "In our test on PbTe, whose gap spin–orbit coupling nearly closes, this method falsely made it a solar cell of 28% efficiency."}, "notes": ["Spin–orbit coupling, which is left out, splits a partly filled f shell, and may change the gap and this spectrum markedly.", "The onsets share the error of HSE06's gap. We have no test on such magnets, and in our tests on four magnetic dioxides of actinides HSE06 missed the measured gap by 0.3 eV on average.", "The remaining notes are on the crystal's structure and ground state.", "A partly filled 5f shell has several states in r²SCAN, and a calculation can end in one that is up to 0.1 eV per atom above the lowest, with another gap and another ranking of the magnetic orders.", "r²SCAN puts the filled 5f levels of plutonium too high and the empty ones too low, so the real gap may be much wider than r²SCAN's.", "The ground state's two gaps alone don't show whether spin–orbit coupling has inverted the bands.", "With spin–orbit coupling a gap in r²SCAN+rVV10 is usually too narrow, unless the bands are inverted, so it needn't be nearer the real one than the gap without.", "r²SCAN+rVV10 can choose the wrong magnetic order, or give one to a crystal that really has none."], "caution": "Some of these results are doubtful; see the notes after them.", "structure": {"cell": {"a": 6.842, "c": 4.349}, "sites": [["Ag", "2a", 0, 0, 0], ["Pu", "2c", 0, 0.5, 0.2227], ["Se", "4e", 0.2012, 0.7012, 0.73]], "relaxed_in": "r²SCAN+rVV10", "starting_structure": "a calculated one from the Alexandria database"}, "values": {"refractive_index_at_long_wavelengths": 2.82, "electronic_permittivity": 7.97, "refractive_index_at_589_nm": 3.56, "refractive_index_at_589_nm_by_polarisation": {"across c": 3.53, "along c": 3.63}, "birefringence_at_long_wavelengths": 0.038, "birefringence_at_589_nm": 0.096, "abbe_number": null, "onset_of_direct_absorption_at_1_per_μm_eV": 1.76, "onset_above_band_gap_eV": 0.13, "onset_of_direct_absorption_at_10_per_μm_eV": 2.1, "direct_absorption_at_589_nm_per_μm": 10, "efficiency_of_an_ideal_solar_cell_0.5_μm_thick_by_direct_absorption_percent": 25.5}, "ground_state": {"method": "r²SCAN+rVV10", "program": "dft", "energy_above_hull_meV_per_atom": 14, "magnetic_order": "ferromagnetic", "kind_of_order_is_decided_in_this_method": false}, "notes_on_the_results": {"notes": ["Spin–orbit coupling takes much of r²SCAN+rVV10's gap, so this spectrum, which lacks it, may be far from the real one.", "Every transition is moved up by 1.01 eV, which makes the least direct gap 1.63 eV, as in HSE06. That is also its band gap.", "The transition across r²SCAN+rVV10's least direct gap, at Γ, is forbidden or nearly so: its Kane energy 2|p|²/m is under 0.01 eV. The first transition at that point whose mean Kane energy is 1 eV or more lies 1.54 eV higher.", "The polarisations' onsets lie close together: their spread, from where one reaches 1 per μm to where all do, is 0.06 eV.", "Up to 9 eV, the mean ε₂, smoothed by 0.1 eV, has peaks of 5.1 at 2.3 eV and 9.0 at 4.4 eV.", "Light of 589 nm lies above the direct gap, so the index there is the real part of a complex one, which we haven't tested and which can change fast with the wavelength. The mean index doesn't rise from 656 nm to 486, where it is 3.33 and 2.86, so it has no Abbe number.", "Sunlight (AM1.5G) offers 24.7 mA/cm² above the band gap of 1.63 eV, of which a film 500 nm thick on a mirror, with no reflection at its front, absorbs 21.0. With only the radiative loss of a perfect absorber with that gap, a film's efficiency would be 25.5%. That is as uncertain as the absorption near the edge.", "The shift exceeds the gap that it corrects, so the strength of the absorption near the edge is uncertain. Where that absorption is strong, the index is uncertain too, even at long wavelengths. In a magnet one shift for all transitions is crude, and those within an ion's own shell, which colour many such crystals, are missing. Its magnetic order, with its orbitals, has less symmetry than the given structure, and so adds to any difference between polarisations. Domains, or warmth, would average that part out. With Pu, spin–orbit coupling could lower the edge by anything from almost nothing to about 1.2 eV, and no value from this spectrum is corrected for that. If p, d or f levels of Pu form a band edge, spin–orbit coupling mixes them, which can brighten a weak or forbidden transition, though not one that parity forbids. r²SCAN+rVV10 misplaces the f levels of Pu, so the transitions from or to them are unreliable.", "The order of its spins splits polarisations that the given structure makes alike, so the spread of the onsets is unsure, and the birefringence may owe something to that order.", "The remaining notes are on the crystal's structure and ground state.", "The ground state's moments on plutonium are the spins alone, without the orbital moments that spin–orbit coupling brings. The real moments on plutonium, and their order, may be quite different, or they may vanish.", "A distortion to a lower symmetry strains the crystal by up to 0.4% and shifts atoms by up to 0.01 Å, which is averaged out in the structure that is given."]}, "run_times": {"this_property": ["HSE06 single point with band energies, 2 runs (8 atoms, 45 k-points, bands at 11 k-points, spin-polarised): 16 to 35 min each on 16 vCPUs (Intel Xeon).", "PBEsol+U single point, 2 runs (8 atoms, 16 k-points, spin-polarised): 18 s to 3.1 min each on 4 vCPUs (Intel Xeon).", "PBEsol+U search for the lowest filling of the orbitals (8 atoms, 16 k-points, spin-polarised, light settings): 4.4 min on 4 vCPUs (Intel Xeon).", "r²SCAN+rVV10 single point with independent-particle optics, 2 runs (8 atoms, 180 k-points, spin-polarised): 6.4 min (1 k-point for the optics, 37 empty bands) and 33 min (62 empty bands, k·p interpolation between the k-points) on 16 vCPUs (Intel Xeon).", "r²SCAN+rVV10 single point with independent-particle optics, with its SCF unconverged (8 atoms, 180 k-points, 1 k-point for the optics, 37 empty bands, spin-polarised): 6.0 min on 16 vCPUs (Intel Xeon).", "Together these used 26 vCPU-hours."]}}